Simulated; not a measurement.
{"formula": "Ti2Te2S", "space_group": "P2_1/m", "property": "magnetic moments under pressure", "method": {"name": "r²SCAN, from cells of slightly less and more volume with the shape and atoms relaxed, at 0 K", "program": "dft", "known_error": "In our tests of r²SCAN on three strongly magnetic metals, the net moment's fall with pressure was within 12% of the measured one in two of them, but three times too small in YFe₂, and in 29 crystals whose d ln m/d ln V was 1 or more, another meta-GGA found no magnetic order in half, and typically differed by a factor of two in the rest."}, "notes": ["The values leave out spin–orbit coupling.", "The remaining notes are on the crystal's structure and ground state.", "Without a U, r²SCAN can turn an insulating sulfide or selenide with moments into a metal, as r²SCAN did GaV₄S₈ in our tests, though most such metals had no gap in HSE06 either.", "r²SCAN can give a metal moments that are too large, or that the real one lacks, and can choose the wrong order."], "caution": "The crystal's structure or ground state is in some doubt; see the notes after the results.", "values": {"log_moment_slope_with_log_volume": 2.96, "hydrostatic_bulk_modulus_GPa": 45.2}, "structure": {"cell": {"a": 6.743, "b": 3.758, "c": 9.799, "beta": 109.01}, "sites": [["Ti", "2e", 0.1403, 0.25, 0.1674], ["Ti", "2e", 0.3177, 0.25, 0.5079], ["Te", "2e", 0.7314, 0.25, 0.9875], ["Te", "2e", 0.9892, 0.25, 0.6588], ["S", "2e", 0.5055, 0.25, 0.3391]], "relaxed_in": "r²SCAN", "starting_structure": "a calculated one from the Open Quantum Materials Database"}, "ground_state": {"method": "r²SCAN", "program": "dft", "energy_above_hull_meV_per_atom": 47, "magnetic_order": "ferrimagnetic", "kind_of_order_is_decided_in_this_method": false}, "notes_on_the_results": {"notes": ["With 2% less and more volume (steps of 0.02 in ln V), and the shape and atoms relaxed, in the same magnetic order, the pressure changes by +0.95 and −0.86 GPa, which is a bulk modulus of 45.2 GPa. Each 1% of volume changes a by 0.34%, b by 0.26% and c by 0.49%, and the angles too.", "The integral of the spin density's size, which is 0.30 μB per atom, changes by −6.65% when squeezed and by +5.20% when stretched, so d ln m/d ln V is 2.96. The net moment changes by −0.014 and +0.008 μB per formula unit.", "The remaining notes are on the crystal's structure and ground state.", "The magnetic order is undecided, since the lowest states are too close to rank with confidence.", "Against the structure on which the magnetic orders were first compared, the lowest one's relaxation strains the crystal by up to 1.8% and shifts atoms by up to 0.09 Å."]}, "run_times": {"this_property": ["r²SCAN relaxation in a fixed cell, 9 runs (10 atoms, 378 k-points, spin-polarised): from 31 s (3 steps) to 4.4 min (5 steps) on 16 vCPUs, summing to 15 min."]}}